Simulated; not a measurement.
{"formula": "Ca2MnO4", "space_group": "I4_1/acd", "property": "Bader charges", "method": {"name": "r²SCAN+U (U = 1.7 eV on Mn), with Bader's analysis of the density", "program": "our DFT code", "known_error": "In our tests on over 100 crystals, our DFT code's and VASP's mean charges of an element differed by 0.01 e in the median, and by about 0.3 e at most, in perchlorates, where our DFT code's match a calculation with all the electrons."}, "notes": ["Sites are numbered by element in the order of the structure's list, and are given only where an element's atoms differ by 0.05 e or more.", "A Bader charge is not an oxidation state: in a salt it's usually smaller, and in an alloy it also counts how the atoms share the space.", "Our own script averages the atoms' charges, and gives any maximum of the density on a bond between two like atoms of a non-metal or metalloid to those atoms.", "The remaining notes are on the crystal's structure and ground state.", "In our tests on oxides, the gap in r²SCAN with a U missed measured ones by 0.5 eV on average, and was about as often too wide as too narrow.", "r²SCAN+U can choose the wrong magnetic order, or give one to a crystal that really has none."], "values": {"mean_charges_e": {"Ca": 1.58, "Mn": 2.01, "O": -1.29}, "charges_of_unlike_sites_e": {"O1": -1.36, "O2": -1.23}, "mean_basin_volumes_Å3": {"Ca": 11.5, "Mn": 6.4, "O": 12.8}}, "structure": {"origin_choice": 2, "cell": {"a": 5.169, "c": 24.134}, "sites": [["Ca", "16d", 0, 0.25, 0.0507], ["Mn", "8a", 0, 0.25, 0.375], ["O", "16d", 0, 0.25, 0.2945], ["O", "16f", 0.2053, 0.4553, 0.125]], "relaxed_in": "r²SCAN+U (U = 1.7 eV on Mn)", "starting_structure": "a calculated one from the Materials Project"}, "ground_state": {"method": "r²SCAN+U", "program": "our DFT code", "energy_above_hull_meV_per_atom": 0, "magnetic_order": "antiferromagnetic"}, "run_times": {"this_property": ["Our DFT code, r²SCAN+U single point with Bader charges (28 atoms, 128 k-points, spin-polarised): 35 s on 16 vCPUs (AMD EPYC)."]}}